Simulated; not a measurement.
{"material": "amorphous SiO₂/largely crystalline HfO₂ with an oxide layer of 75% Ba and 25% Y", "family": "dipole layers between amorphous silica and largely crystalline hafnia", "design": {"dopant": "Ba", "codopant": "Y", "share": 25}, "added_cations_1e14_per_cm2": {"Ba": 5.44, "Y": 1.81}, "method": "Learned potentials made this structure. NEP89 quenched the two films, and PET-MAD relaxed them, and then, with every mass set to 25 u, melted the middle of the stack at 5000 K, held it at 3200 K for 4.5 ps, cooled it to 1400 K in 9 ps and then to 100 K, and relaxed it. r²SCAN at 500 eV (PAW, Γ point, dipole correction) then relaxed it for up to 12 steps, towards 0.12 eV/Å. Atoms tagged 0 stayed where the potentials put them, and those tagged 2 moved as one body. The undoped stacks' and crystalline oxides' values were calculated beforehand in the DFT code, with the same PAW files. A threshold shift is the vacuum step of a blank, which is the same stack with a layer of HfO₂, less this stack's.", "check_against_measurements": "This method missed its check: for six elements, differences between mean shifts were 0.32 V off, where 0.25 was allowed and predicting no change gives 0.44. That supports a large change's direction, and not its size. The other quantities are unchecked. No measured shift was compared for Ba. Measured with Y alone, in other stacks: −0.14 V for 0.1 nm of its oxide, and −0.22 V for 0.7 nm (Zheng et al., IEEE Transactions on Electron Devices, 2022).", "limits": "There is no silicon channel, gate metal or fixed charge, and the layer was put at the interface by hand. The potentials have no explicit long-range electrostatics. PET-MAD's energies favour large dipoles more than r²SCAN's do, so it probably exaggerates differences between layers. The slab's free faces can set its gap. The melt's height is fixed by an assumed volume for each oxide, which the added thickness mostly repeats.", "note": "This is one small glass. Its step scatters from glass to glass by 0.6 to 1.2 V, depending on the layer, so only the mean of many is a prediction. A state's shares are as the DFT code divides it among the atoms, and another division would give other shares.", "zero_of_the_shifts": "The blank only adds HfO₂ to HfO₂, which should shift nothing, yet its vacuum step lies 0.26 ± 0.05 V from that of the stack with no layer, for an unknown cause. So the zero of these shifts is unsure by about that much, and those from the blank were mostly more negative than the measured ones.", "threshold_shift_of_all_cells_V": {"mean": -1.22, "standard_error": 0.086, "cells": 128, "mean_from_the_stack_with_no_layer": -0.955}, "r2SCAN": {"vacuum_step_hafnia_less_silica_eV": -0.146, "slab_gap_eV": 3.652, "highest_filled_state_shares": {"O": 0.95, "Si": 0.0, "Hf": 0.04, "Ba": 0.0, "Y": 0.0}, "lowest_empty_state_shares": {"O": 0.61, "Si": 0.1, "Hf": 0.0, "Ba": 0.29, "Y": 0.0}, "threshold_shift_V": -1.494, "largest_force_left_eV_per_angstrom": 0.103, "dopants": {"Ba": {"effective_coordination_number": 4.67, "oxygen_bond_angstrom": 2.675, "share_of_its_oxygens_on_Si": 0.62, "share_of_its_oxygens_on_Hf": 0.46}, "Y": {"effective_coordination_number": 6.26, "oxygen_bond_angstrom": 2.306, "share_of_its_oxygens_on_Si": 0.31, "share_of_its_oxygens_on_Hf": 0.69}}, "Si_O_Si_bridges": 42, "oxygens_on_one_Si": 12, "O_O_bonds": 0}, "HSE06_on_that_structure": {"vacuum_step_hafnia_less_silica_eV": -0.229, "slab_gap_eV": 4.648}, "structure_from_the_learned_potentials": {"cell_angstrom": [10.5, 10.5, 30.0], "elements": "O O Si O Si O Si O O O O Si O Si O O Si O O O O O O Si O O O O Si O O O Si Si Si O O Si O O Si O Si O O Si Si O O Si O Si Si O Si Si O O O O O O O O O O O Si O O Si Si O O Hf Hf O O O Hf Hf O O O O Hf Hf O Hf O Hf Hf O O O O O O O Hf Hf O O O O O O O O O Hf Hf O O O Hf Hf O O Hf O Hf O O O O Hf O Hf Hf O Hf Hf O O O O O Hf O Hf O O O O O Ba O Ba Y Ba Ba O Ba O O Y O Ba O O", "tags": "00001100111011010101000000110000100001011011001110101111010001100100101011122122111212212221211121221111211112211212122221222111222112221212122111111111111111111", "positions_angstrom": [[2.664, 7.051, 7.659], [5.564, 3.476, 8.13], [6.219, 0.589, 7.16], [2.446, 10.055, 9.07], [4.319, 4.074, 11.919], [5.443, 8.229, 11.997], [6.163, 3.412, 6.629], [1.375, 8.033, 5.626], [7.202, 2.275, 12.55], [6.733, 6.626, 10.277], [10.19, 7.979, 12.344], [8.824, 4.387, 7.448], [8.039, 2.86, 15.84], [6.484, 3.246, 15.591], [7.292, 1.156, 8.272], [0.487, 5.583, 11.408], [5.41, 6.345, 6.136], [4.122, 7.043, 10.061], [6.736, 7.254, 5.827], [0.181, 10.294, 10.354], [0.376, 8.959, 7.877], [8.032, 5.595, 8.127], [9.531, 3.603, 8.688], [0.558, 3.048, 8.71], [3.46, 4.846, 8.708], [6.916, 9.828, 6.425], [6.313, 4.512, 14.623], [5.842, 1.855, 14.925], [0.179, 8.973, 6.279], [4.008, 6.889, 5.442], [3.392, 2.081, 8.73], [5.607, 4.732, 5.812], [1.184, 4.086, 11.629], [7.649, 8.38, 6.618], [3.836, 6.4, 8.586], [9.908, 4.815, 6.307], [5.872, 1.86, 6.163], [8.968, 8.308, 13.449], [5.21, 6.528, 7.735], [1.205, 7.946, 10.22], [0.609, 9.208, 15.663], [7.77, 8.082, 8.228], [5.37, 6.851, 11.119], [9.257, 6.952, 10.054], [9.162, 8.438, 5.98], [3.307, 0.58, 8.108], [7.911, 6.804, 9.178], [7.818, 9.366, 12.816], [0.506, 3.306, 12.83], [0.934, 4.253, 6.201], [4.577, 2.834, 12.941], [4.21, 3.451, 8.994], [5.864, 1.818, 13.266], [5.477, 0.227, 12.846], [0.951, 9.378, 9.318], [6.179, 9.236, 13.129], [0.987, 2.714, 5.58], [4.73, 3.43, 10.508], [1.383, 4.032, 7.731], [1.86, 5.415, 5.568], [4.829, 0.07, 7.856], [1.063, 3.182, 10.239], [9.723, 8.981, 14.735], [2.594, 0.757, 6.653], [7.766, 3.491, 6.648], [5.836, 8.698, 14.586], [0.278, 0.039, 5.772], [2.464, 6.873, 6.039], [5.102, 5.523, 12.044], [0.528, 1.597, 7.961], [0.034, 7.092, 11.003], [1.073, 1.298, 6.432], [7.586, 5.199, 18.811], [4.871, 8.521, 18.815], [3.484, 5.303, 20.437], [2.484, 8.767, 24.137], [1.014, 8.77, 22.744], [2.166, 9.104, 19.071], [8.984, 8.778, 22.537], [2.486, 1.765, 24.137], [8.907, 8.909, 20.452], [10.359, 0.043, 20.833], [9.952, 8.859, 18.773], [1.338, 0.018, 24.558], [2.77, 3.2, 16.93], [2.485, 5.263, 24.135], [10.402, 3.516, 23.022], [4.438, 6.27, 16.039], [7.739, 5.269, 24.121], [3.783, 7.016, 24.507], [5.148, 7.018, 23.032], [3.766, 1.816, 20.325], [3.782, 0.016, 24.512], [5.762, 3.627, 17.019], [2.743, 4.417, 11.945], [10.383, 1.905, 18.907], [8.985, 1.768, 22.539], [8.52, 5.544, 16.075], [1.017, 5.266, 22.739], [5.146, 0.017, 23.034], [8.972, 5.227, 20.438], [7.935, 2.526, 18.54], [4.418, 10.476, 20.905], [2.458, 3.565, 20.246], [3.73, 8.771, 22.551], [6.842, 7.745, 17.316], [10.127, 6.973, 20.829], [5.233, 1.847, 19.002], [2.382, 6.948, 20.486], [6.26, 8.768, 22.738], [5.149, 3.516, 23.031], [6.309, 3.532, 19.303], [10.137, 3.571, 20.953], [6.262, 1.766, 22.745], [7.628, 3.522, 20.823], [10.404, 7.018, 23.02], [3.66, 8.626, 20.39], [9.035, 7.021, 24.49], [6.592, 0.015, 24.556], [7.737, 8.769, 24.123], [8.988, 5.269, 22.536], [8.902, 4.128, 17.289], [1.338, 3.518, 24.558], [9.034, 0.02, 24.5], [3.734, 1.764, 22.551], [4.915, 3.564, 20.916], [0.739, 0.034, 18.807], [2.336, 1.357, 18.953], [7.74, 1.766, 24.127], [10.4, 0.02, 23.024], [3.782, 3.513, 24.507], [1.356, 3.37, 18.469], [8.931, 1.914, 20.355], [6.262, 5.269, 22.737], [6.593, 3.521, 24.552], [1.341, 7.015, 24.553], [4.928, 6.957, 20.891], [9.033, 3.519, 24.492], [3.982, 4.759, 17.144], [3.734, 5.263, 22.551], [6.24, 6.996, 19.009], [1.016, 1.768, 22.742], [6.594, 7.019, 24.551], [7.88, 0.088, 20.025], [4.969, 5.239, 18.91], [0.186, 3.486, 16.733], [6.912, 0.234, 17.672], [8.141, 6.976, 13.709], [1.383, 2.088, 15.105], [0.896, 7.091, 18.793], [8.337, 1.084, 10.366], [8.694, 4.404, 13.555], [1.131, 7.932, 16.503], [2.288, 9.696, 12.151], [2.446, 5.37, 18.367], [0.457, 10.487, 16.714], [6.703, 6.644, 15.449], [1.754, 9.736, 14.575], [3.707, 8.637, 16.446], [10.248, 5.01, 18.798], [7.639, 7.354, 20.32]]}, "structure_after_r2SCAN": {"cell_angstrom": [10.5, 10.5, 30.0], "elements": "O O Si O Si O Si O O O O Si O Si O O Si O O O O O O Si O O O O Si O O O Si Si Si O O Si O O Si O Si O O Si Si O O Si O Si Si O Si Si O O O O O O O O O O O Si O O Si Si O O Hf Hf O O O Hf Hf O O O O Hf Hf O Hf O Hf Hf O O O O O O O Hf Hf O O O O O O O O O Hf Hf O O O Hf Hf O O Hf O Hf O O O O Hf O Hf Hf O Hf Hf O O O O O Hf O Hf O O O O O Ba O Ba Y Ba Ba O Ba O O Y O Ba O O", "tags": "00001100111011010101000000110000100001011011001110101111010001100100101011122122111212212221211121221111211112211212122221222111222112221212122111111111111111111", "positions_angstrom": [[2.664, 7.051, 7.659], [5.564, 3.476, 8.13], [6.219, 0.589, 7.16], [2.446, 10.055, 9.07], [4.308, 4.064, 11.912], [5.42, 8.225, 11.925], [6.163, 3.412, 6.629], [1.375, 8.033, 5.626], [7.14, 2.233, 12.449], [6.718, 6.596, 10.248], [10.179, 7.968, 12.286], [8.824, 4.387, 7.448], [7.994, 2.824, 15.656], [6.443, 3.22, 15.43], [7.292, 1.156, 8.272], [0.505, 5.585, 11.347], [5.41, 6.345, 6.136], [4.102, 7.048, 10.052], [6.736, 7.254, 5.827], [0.171, 10.286, 10.344], [0.376, 8.959, 7.877], [8.032, 5.595, 8.127], [9.531, 3.603, 8.688], [0.558, 3.048, 8.71], [3.46, 4.846, 8.708], [6.916, 9.828, 6.425], [6.254, 4.431, 14.4], [5.788, 1.798, 14.83], [0.179, 8.973, 6.279], [4.008, 6.889, 5.442], [3.392, 2.081, 8.73], [5.607, 4.732, 5.812], [1.186, 4.095, 11.594], [7.649, 8.38, 6.618], [3.836, 6.4, 8.586], [9.908, 4.815, 6.307], [5.872, 1.86, 6.163], [8.934, 8.291, 13.349], [5.21, 6.528, 7.735], [1.212, 7.936, 10.178], [0.591, 9.187, 15.499], [7.77, 8.082, 8.228], [5.362, 6.828, 11.092], [9.254, 6.947, 10.025], [9.162, 8.438, 5.98], [3.307, 0.58, 8.108], [7.906, 6.8, 9.174], [7.797, 9.374, 12.706], [0.472, 3.296, 12.754], [0.934, 4.253, 6.201], [4.498, 2.77, 12.88], [4.21, 3.451, 8.994], [5.81, 1.778, 13.178], [5.424, 0.196, 12.734], [0.95, 9.378, 9.32], [6.168, 9.232, 13.042], [0.987, 2.714, 5.58], [4.74, 3.443, 10.498], [1.383, 4.032, 7.731], [1.86, 5.415, 5.568], [4.829, 0.07, 7.856], [1.097, 3.179, 10.215], [9.668, 8.965, 14.636], [2.594, 0.757, 6.653], [7.766, 3.491, 6.648], [5.816, 8.701, 14.489], [0.278, 0.039, 5.772], [2.464, 6.873, 6.039], [5.075, 5.524, 12.029], [0.528, 1.597, 7.961], [0.04, 7.089, 10.963], [1.073, 1.298, 6.432], [7.55, 5.233, 18.631], [4.888, 8.607, 18.622], [3.446, 5.361, 20.23], [2.457, 8.824, 23.917], [0.986, 8.827, 22.524], [2.16, 9.16, 18.841], [8.957, 8.835, 22.316], [2.459, 1.822, 23.917], [8.894, 8.954, 20.244], [10.343, 0.093, 20.608], [9.926, 8.906, 18.552], [1.311, 0.075, 24.338], [2.739, 3.202, 16.738], [2.458, 5.32, 23.915], [10.375, 3.573, 22.802], [4.337, 6.237, 15.769], [7.712, 5.326, 23.901], [3.756, 7.073, 24.287], [5.121, 7.075, 22.811], [3.719, 1.879, 20.127], [3.755, 0.073, 24.292], [5.746, 3.686, 16.834], [2.737, 4.426, 11.924], [10.322, 1.939, 18.66], [8.958, 1.825, 22.319], [8.426, 5.481, 15.875], [0.99, 5.323, 22.518], [5.119, 0.074, 22.814], [8.957, 5.259, 20.228], [7.872, 2.537, 18.341], [4.38, 10.539, 20.676], [2.42, 3.63, 20.03], [3.703, 8.828, 22.331], [6.746, 7.696, 17.094], [10.093, 7.016, 20.599], [5.157, 1.915, 18.78], [2.361, 7.01, 20.26], [6.233, 8.826, 22.518], [5.122, 3.574, 22.811], [6.264, 3.575, 19.112], [10.117, 3.611, 20.719], [6.235, 1.823, 22.525], [7.597, 3.551, 20.619], [10.376, 7.075, 22.8], [3.644, 8.691, 20.174], [9.008, 7.078, 24.269], [6.565, 0.072, 24.336], [7.71, 8.826, 23.903], [8.961, 5.326, 22.316], [8.866, 4.093, 17.11], [1.311, 3.575, 24.338], [9.006, 0.077, 24.28], [3.707, 1.821, 22.331], [4.876, 3.625, 20.701], [0.71, 0.07, 18.61], [2.276, 1.417, 18.777], [7.713, 1.823, 23.907], [10.373, 0.077, 22.804], [3.755, 3.57, 24.287], [1.311, 3.399, 18.27], [8.891, 1.95, 20.141], [6.235, 5.326, 22.517], [6.566, 3.578, 24.332], [1.314, 7.072, 24.332], [4.902, 7.006, 20.661], [9.006, 3.576, 24.272], [3.922, 4.772, 16.936], [3.707, 5.32, 22.331], [6.2, 7.003, 18.822], [0.989, 1.826, 22.522], [6.567, 7.076, 24.331], [7.845, 0.129, 19.842], [4.921, 5.278, 18.688], [0.15, 3.504, 16.498], [6.753, 0.203, 17.556], [8.076, 6.97, 13.551], [1.382, 2.047, 14.938], [0.863, 7.127, 18.586], [8.309, 0.97, 10.416], [8.681, 4.374, 13.458], [1.102, 7.908, 16.332], [2.521, 9.541, 12.091], [2.402, 5.414, 18.136], [0.48, 10.488, 16.512], [6.617, 6.583, 15.268], [1.736, 9.667, 14.393], [3.685, 8.619, 16.308], [10.21, 5.026, 18.575], [7.605, 7.442, 20.082]]}, "run_times": ["melt and quench of 2 cells with the learned potential PET-MAD, 64 runs (161 atoms): 1,936 to 6,638 s each on 4 vCPUs (AMD EPYC, Intel Xeon).", "r²SCAN relaxation, 128 runs (161 atoms): 107 to 960 s each on 16 vCPUs (AMD EPYC, Intel Xeon).", "HSE06 single point, 4 runs (161 atoms): 423 to 945 s each on 16 vCPUs (AMD EPYC, Intel Xeon)."]}